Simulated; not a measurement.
{"formula": "AgAu2F8", "space_group": "C2", "property": "relaxed structure and formation energy", "method": {"name": "r²SCAN", "program": "our DFT code", "known_error": "On layered and molecular crystals in our tests, it missed measured formation enthalpies by 0.09 eV per atom on average, and without dispersion forces made volumes 4% too large. Its competing phases and elements may have used any of our builds. Put on one zero, their energies agreed within 0.13 meV per atom in nine of ten, but about one magnetic run in fifty ended in another state."}, "notes": ["A learned potential took the relaxation's first steps, and DFT finished it. No distortion of lower symmetry was looked for, except any that an order of spins or orbitals brings, so the crystal may be unstable against one.", "The values with spin–orbit coupling rest on a further run, with no atom moved and the spins started along c. All the others leave it out. In our tests on six compounds, our DFT code and VASP differed by 0.01 eV per atom on average in the coupling's effect on the formation energy.", "The hull is built from a list of measured and predicted phases of these elements, in the same method. Most of those were relaxed by a learned potential and then loosely by DFT, which in a few left the potential's cell as it was.", "In our tests the cohesive energies of 22 transition metals missed by 0.4 eV per atom on average, and a compound carries its elements' errors in proportion.", "A label such as Au1 counts that element's sites, in the structure's order.", "The formation energy is relative to fcc Ag, fcc Au and F₂ molecules.", "Its two gaps alone don't show whether spin–orbit coupling has inverted the bands.", "r²SCAN can choose the wrong magnetic order, or give one to a crystal that really has none."], "caution": "Some of these results are doubtful; see the notes after them.", "structure": {"cell": {"a": 12.075, "b": 5.43, "c": 11.498, "beta": 119.44}, "sites": [["Ag", "4c", 0.0005, 0, 0.2375], ["Au", "4c", 0.2493, 0.9957, 0.6237], ["Au", "4c", 0.2493, 0.9992, 0.1254], ["F", "4c", 0.1194, 0.6991, 0.2361], ["F", "4c", 0.1201, 0.3001, 0.8821], ["F", "4c", 0.1207, 0.1901, 0.1358], ["F", "4c", 0.1209, 0.808, 0.4794], ["F", "4c", 0.1207, 0.8125, 0.9764], ["F", "4c", 0.1224, 0.6985, 0.7342], ["F", "4c", 0.1225, 0.2892, 0.3845], ["F", "4c", 0.1243, 0.1858, 0.6411]], "relaxed_in": "r²SCAN", "before_relaxation": {"source": "a calculated one from the Alexandria database", "space_group": "I422", "cell": {"a": 5.734, "c": 10.691}, "sites": [["Ag", "2a", 0, 0, 0], ["Au", "4d", 0, 0.5, 0.25], ["F", "16k", 0.1664, 0.3181, 0.8778]]}}, "values": {"formation_energy_eV_per_atom": -1.207, "energy_above_hull_meV_per_atom": 36, "cohesive_energy_eV_per_atom": 2.73, "band_gap_eV": 0.1, "gap_is_direct": false, "least_direct_gap_eV": 0.17, "density_g_per_cm3": 6.61, "volume_Å3_per_atom": 14.92, "magnetic_order": "ferromagnetic", "kind_of_order_is_decided_in_this_method": false, "net_moment_μB_per_formula_unit": 1.0, "formation_energy_with_spin_orbit_eV_per_atom": -1.232, "band_gap_with_spin_orbit_eV": 0.06, "dimensions_of_bonding": 2, "is_polar": true, "nearest_neighbours_Å": {"Au–F": 1.91, "Ag–F": 2.17}, "neighbours": {"Ag": "8 F at 2.17 to 2.70 Å", "Au1 and Au2": "4 F at 1.91 to 1.95 Å [AuF₄ square]", "F1, F2, F5, F6 and F7": "1 Au at 1.93 to 1.95 Å and 1 Ag at 2.17 to 2.39 Å (Au–F–Ag 120 to 134°)", "F3, F4 and F8": "1 Au at 1.91 to 1.92 Å and 1 Ag at 2.49 to 2.70 Å (Au–F–Ag 119 to 121°)"}, "shortest_distances_of_other_pairs_Å": {"Ag–Au": 3.76, "Au–Au": 3.94}, "lowest_mixture_of_other_formulas": [{"formula": "AgAuF5", "space_group": "P-1", "share_of_atoms": 0.636, "formation_energy_eV_per_atom": -1.262, "structure_is_by_analogy": true}, {"formula": "AuF3", "space_group": "P6_122", "share_of_atoms": 0.364, "formation_energy_eV_per_atom": -1.152, "structure_is_from": "the Materials Project"}], "energy_above_that_mixture_meV_per_atom": 15}, "measured": ["Measured on AgAu2F8 (P21/c): volume 14.38 Å³/atom (diffraction)."], "notes_on_the_results": {"notes": ["The crystal's relaxation began in space group I422 with 11 atoms in the primitive cell, and didn't keep that symmetry.", "Through its 8 F, Ag shares corners with 8 Au. Through its 4 F, each Au shares corners with 4 Ag.", "The strongest bonds, judged by their lengths, form layers, and the shortest contact between those is Ag–F at 2.64 Å.", "The crystal lies 36 meV per atom above another structure of this formula, a measured one (COD 1509209) in space group P2_1/c. That structure has a formation energy of −1.242 eV per atom and 14.5 Å³ per atom, and is listed with 22 atoms in its primitive cell. On its own mesh of k-points, that structure's gap is 0.7 eV in r²SCAN (a full calculation may find another magnetic order, and a gap that differs by about 1 eV).", "The magnetic order is undecided, since the lowest states are too close to rank with confidence.", "The band gap is indirect, from Γ to the zone-boundary point k = (1, 0, 0). Both edges of the gap belong to the minority spin. The least direct gap within one spin lies at the zone-boundary point k = (1, 0, 0). Here k is in the reciprocal axes of the conventional cell.", "Without a U, the gap in r²SCAN of a compound with moments on an open d shell can be several times too narrow."]}, "run_times": {"relaxation_and_ground_state": ["The learned potential PET-MAD, first guess at the structure, which DFT may not use (11 atoms): 14 s on 4 vCPUs (AMD EPYC).", "Our DFT code, r²SCAN single point, 11 runs (11 atoms): from 10 s (200 k-points, light settings) to 30 s (147 k-points, spin-polarised, light settings) on 4 vCPUs (Intel Xeon), summing to 3.4 min.", "Our DFT code, r²SCAN single point, 12 runs (spin-polarised): from 9 s (22 atoms, 100 k-points, light settings) to 3.4 min (44 atoms, 256 k-points) on 16 vCPUs (AMD EPYC), summing to 12 min.", "Our DFT code, r²SCAN relaxation, 7 runs (spin-polarised): from 17 s (11 atoms, 245 k-points, 6 steps) to 9.6 min (44 atoms, 256 k-points, 11 steps) on 16 vCPUs (AMD EPYC), summing to 18 min.", "Our DFT code, r²SCAN single point with band energies, 4 runs (22 atoms, spin-polarised): from 28 s (100 k-points, bands at 14 k-points) to 1.8 min (288 k-points, bands at 218 k-points) on 16 vCPUs (AMD EPYC), summing to 4.5 min.", "Our DFT code, r²SCAN+SOC single point with band energies, 2 runs (22 atoms, 100 k-points): 93 s (with a search for the band edges over many further k-points) and 94 s (bands at 14 k-points) on 16 vCPUs (AMD EPYC).", "Together these used 10 vCPU-hours."]}}